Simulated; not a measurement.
{"formula": "Mg3ZrTi2N6", "space_group": "C2/m", "property": "point defect", "of": {"defect": "N vacancy", "site": ["N", "8j", 0.2505, 0.1723, 0.2684]}, "method": {"name": "r²SCAN supercell at one k-point, searched from several starting structures in PBEsol, corrected for its size, and set against HSE06's band edges", "program": "VASP 6.6.1, with our DFT code for the band edges and the permittivity, and pydefect 0.10.1 for the correction", "known_error": "Seven anion vacancies' levels were 0.6 eV from measured ones on average; formation energies were 0.5 eV off for Schottky and Frenkel pairs, nearly all in halides, and a like calculation of neutral oxygen vacancies was 0.8 eV off."}, "notes": ["Charges from +3 to +1 were calculated, in a supercell of 96 atoms whose images lie 10.7 Å apart. There, at one mean-value k-point, away from Γ, VASP relaxed six defect structures with PBEsol, and then, with r²SCAN, the best at each charge that the defect held. A relaxation stops, often at its first step in the second functional, once it is predicted to gain under 4 meV more in the first or 8 meV in the second, and that gain is counted. One that runs out of steps may have up to 50 meV left. The size correction (after Kumagai and Oba) uses a static permittivity taken as 26 to over 200 by axis. In our DFT code's perturbation theory with r²SCAN a polar vibration is imaginary, at 46i cm⁻¹, so the crystal has no static permittivity of its own, and that vibration is taken as real and very soft. Of two sites it is on the one that is lowest at a charge of +3, by 0.08 eV in PBEsol. Its other charges were started only there, and on another site its levels may differ."], "caution": "Some of these results are doubtful; see the notes after them.", "values": {"host_band_gap_eV": 1.51, "stable_charges": [3, 2, 1, 0], "further_charges_may_be_stable": true, "transition_levels": [{"charges": "+3/+2", "above_valence_band_eV": 0.96, "below_conduction_band_eV": 0.56}, {"charges": "+2/+1", "above_valence_band_eV": 1.45, "below_conduction_band_eV": 0.06}, {"charges": "+1/0", "above_valence_band_eV": null, "below_conduction_band_eV": null}], "formation_energy_with_fermi_level_at_valence_band_top_eV": {"+3": -3.0, "+2": -2.05, "+1": -0.6, "0": 0.91}, "formation_energy_with_fermi_level_in_mid_gap_eV": -0.74, "growth_for_these_energies": {"favours_the_defect": "most", "chemical_potentials_from_elements_at_0_K_eV": {"N": -2.31}, "in_equilibrium_with": ["the phases into which the crystal would decompose, in its place", "elemental Mg", "solid MgTiN₂ from the Materials Project", "solid MgTi₃N₄ from Alexandria"]}, "opposite_growth": {"chemical_potentials_from_elements_at_0_K_eV": {"N": -1.03}, "in_equilibrium_with": ["the phases into which the crystal would decompose, in its place", "N₂ gas at 1000 K and 1 bar"], "adds_to_formation_energy_eV": 1.28}, "unpaired_electrons": {"+3": 0, "+2": 1, "+1": 0}, "capture_of_a_carrier": {"charge_before": 2, "captures": "hole", "zero_phonon_line_eV": 0.96, "relaxation_energy_eV": 0.53, "mean_phonon_energy_meV": 56, "huang_rhys_factor": 9.4, "classical_barrier_to_nonradiative_capture_eV": 0.09, "emission_peak_if_radiative_eV": null, "emission_width_at_300_K_eV": null}}, "structure": {"cell": {"a": 5.337, "b": 9.25, "c": 5.338, "beta": 109.42}, "sites": [["Mg", "2a", 0, 0, 0], ["Mg", "4g", 0, 0.3308, 0], ["Zr", "2d", 0, 0.5, 0.5], ["Ti", "4h", 0, 0.1667, 0.5], ["N", "4i", 0.2332, 0, 0.7341], ["N", "8j", 0.2505, 0.1723, 0.2684]], "relaxed_in": "r²SCAN", "starting_structure": "a calculated one from the Alexandria database"}, "ground_state": {"method": "r²SCAN", "program": "our DFT code", "energy_above_hull_meV_per_atom": 27, "magnetic_order": "none"}, "notes_on_the_results": {"notes": ["By its imaginary polar vibration the perfect crystal would distort at 0 K, and these numbers are for the undistorted form.", "Aligned by the mean electrostatic potential, HSE06's valence-band top lies 0.44 eV below r²SCAN's, and its conduction-band bottom 0.21 eV above r²SCAN's, whose gap is 0.86 eV with the supercell's settings. Unless it is said below, a deep level stays put while those edges move, so its depth changes by that edge's shift.", "The level (+1/0) is shallow: no supercell had that charge, and a hydrogen-like model with a calculated band mass of 0.45 free-electron masses binds it by under 0.01 eV. It isn't clear whether one of its orbitals shifts with a band edge from r²SCAN to HSE06, which leaves its donor level and its acceptor level unsettled.", "At a charge of +3, its 2 nearest Ti (at first 2.10 Å away) move about 0.25 Å outwards, its 3 nearest Mg (at first 2.17 to 2.26 Å away) move about 0.2 Å outwards, and its nearest Zr (at first 2.18 Å away) moves about 0.15 Å outwards. At a charge of +2, with one unpaired electron and 37% of the atoms' spin on two Ti and one Zr, its 2 nearest Ti (at first 2.10 Å away) move about 0.2 Å outwards, its 3 nearest Mg (at first 2.17 to 2.26 Å away) move about 0.1 Å outwards, and its nearest Zr (at first 2.18 Å away) moves about 0.1 Å outwards. At a charge of +1, its 2 nearest Ti (at first 2.10 Å away) move about 0.15 Å outwards, its 3 nearest Mg (at first 2.17 to 2.26 Å away) move about 0.05 Å outwards, and its nearest Zr (at first 2.18 Å away) moves about 0.1 Å outwards.", "These energies put the crystal 27 meV per atom above its competing phases of other formulas, which is within the functional's error, so it is taken as level with them, which narrows the chemical potentials' range or fixes them.", "At a charge of +2 the defect can capture a hole from the valence-band top, which frees 0.96 eV. The atoms then move, by 1.3 amu^½ Å in mass-weighted distance, and give 0.53 eV to phonons, so the emission peaks at 0.43 eV. Of that relaxation, 0.20 eV is the correction for the cell's size, mostly for the ions' polarisation beyond it. The motion and its forces are only those within the cell. By the forces that set off that motion, the phonons' mean energy is 56 meV, and so the Huang–Rhys factor is 9.4. That makes the band 0.41 eV wide at half its height in the cold, and 0.46 eV at 300 K. The two states' parabolas cross 0.09 eV up, which is the classical barrier to capture without light. Any error in HSE06's gap passes into these energies. Stiff modes rule the phonons' mean energy, so the Huang–Rhys factor is a lower bound. By these energies so much of what the capture frees goes to phonons that it would hardly give light, so its peak and width are only for information. In our tests in GaN, this method's emission peaks were 0.15 to 0.9 eV too low.", "No run was made at a charge of 0, so a deeper state there isn't ruled out. No run was made at a negative charge, since the search stops where PBEsol shows no level of the defect's own for more electrons, so such a state isn't ruled out.", "These numbers aren't settled, and are only for information. Counted from the valence-band top, the runs put the level (+1/0) at 1.51 eV.", "N₂ is taken as no richer than at 1000 K and 1 bar, and all else is at 0 K. With the Fermi level less than 1.02 eV above the valence-band top its energy is below zero, so it would form until it had pushed the Fermi level back.", "The remaining notes are on the crystal's structure and ground state.", "At its size, the gap in r²SCAN is typically 20 to 40% too narrow, by our tests, and can be under half the real one."]}, "run_times": {"this_property": ["Our DFT code, r²SCAN single point (12 atoms, 80 k-points): 8 s on 4 vCPUs (Intel Xeon).", "Our DFT code, HSE06 single point with band energies (12 atoms, 5×5×5 k-mesh, bands at 2 k-points): 55 s on 16 vCPUs (Intel Xeon).", "Our DFT code, r²SCAN single point with band energies (12 atoms, 180 k-points, bands at 4 k-points): 11 s on 4 vCPUs (Intel Xeon).", "Our DFT code, r²SCAN DFPT Γ-point phonons, permittivity and Born charges with their ground state (12 atoms, 5×5×5 k-mesh, further k-points of its own for the field's response): 49 s on 16 vCPUs (Intel Xeon).", "pydefect, finite-size charge corrections, 11 runs: 2 to 4 s each on 4 vCPUs, summing to 35 s.", "Its runs, timed or not, include those on the perfect crystal, and any on an element, but not those behind its hull of competing phases."]}}